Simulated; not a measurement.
{"formula": "CuInO2", "space_group": "R-3m", "property": "point defect", "of": {"defect": "interstitial H"}, "method": {"name": "DD-RSH-CAM supercell at one k-point, with the atoms held where r²SCAN left them after a search in PBEsol, and corrected for its size", "program": "VASP 6.6.1, with our DFT code for the band gap and the permittivities, and pydefect 0.10.1 for the correction", "known_error": "Hydrogen's levels were 0.13 eV from measured ones on average in eight semiconductors."}, "notes": ["Charges from +1 to −1 were calculated, in a supercell of 64 atoms whose images lie 9.6 Å apart. There, at one mean-value k-point, away from Γ, VASP relaxed twelve defect structures with PBEsol, and then, with r²SCAN, the best at each charge that the defect held. A relaxation stops, often at its first step in the second functional, once it is predicted to gain under 4 meV more in the first or 8 meV in the second, and that gain is counted. One that runs out of steps may have up to 50 meV left. The size correction (after Kumagai and Oba) uses a static permittivity of 6.7 to 9.0 by axis.", "Only its likeliest places were calculated, so a lower one may have been missed. Only the nearest neighbours are listed, so longer bonds may be left out.", "The remaining notes are on the crystal's structure and ground state.", "r²SCAN binds monovalent Cu in oxides too weakly against divalent Cu and the metal, by about 0.1 eV for each Cu atom in our test against measurement. So it makes Cu₂O unstable against CuO and Cu, though the real one is stable.", "r²SCAN puts Cu's and Ag's filled d levels too high, so such a compound's gap is typically 0.8 to 1.5 eV too narrow, and can close."], "caution": "Some of these results are doubtful; see the notes after them.", "values": {"host_band_gap_eV": 2.49, "stable_charges": [1, 0], "transition_levels": [{"charges": "+1/0", "above_valence_band_eV": null, "below_conduction_band_eV": null}]}, "structure": {"cell": {"a": 3.307, "c": 17.318}, "sites": [["Cu", "3a", 0, 0, 0], ["In", "3b", 0, 0, 0.5], ["O", "6c", 0, 0, 0.1056]], "relaxed_in": "r²SCAN", "starting_structure": "a measured one from the Crystallography Open Database"}, "ground_state": {"method": "r²SCAN", "program": "our DFT code", "energy_above_hull_meV_per_atom": 21, "magnetic_order": "none"}, "notes_on_the_results": {"notes": ["VASP then ran DD-RSH-CAM on three of the defect's structures and on the perfect cell, with the atoms held. Those are the states that were stable in r²SCAN or might become so, and the hybrid hasn't tested any other charge. The valence-band top is the perfect cell's highest level, moved by r²SCAN's step from its k-point to the true top, and the gap of 2.5 eV is DD-RSH-CAM's by our DFT code. DD-RSH-CAM's share of exact exchange falls from 100% at short range to 20% at long range, which is the inverse of the crystal's electronic permittivity, and is half way between at 0.4 Å. In our tests DD-RSH-CAM gives Cu₂O its measured gap, but makes those of CuCl, CuBr and CuI 0.5 to 0.8 eV too wide.", "A carrier that is widely spread in r²SCAN isn't shown to be localised in the hybrid. In so small a cell its exchange with itself and the size correction then make its level too deep, so that isn't settled.", "As the Fermi level rises through the gap, the defect's charge goes from +1 to 0. (+1/0) isn't settled, and came out 0.61 eV above the valence-band top and 1.89 eV below the conduction-band bottom. No negative state was found to be stable in the gap.", "Counting from the valence-band top, the study from r²SCAN's energies, in HSE06's gap of 1.7 eV, has (+1/0) not settled.", "At a charge of +1, it has 3 Cu at 1.72 Å. At a charge of 0, with one unpaired electron and 64% of the atoms' spin on three Cu, it has 3 Cu at 1.72 Å.", "At a charge of 0 the structure wasn't relaxed in the hybrid, and may spread the electron too far in so polar a crystal, so its level may be deeper."]}, "run_times": {"this_property": ["Our DFT code, r²SCAN DFPT permittivity and Born charges with their ground state (4 atoms, 500 k-points, further k-points of its own for the field's response): 21 s on 4 vCPUs (AMD EPYC).", "Our DFT code, RPA@r²SCAN dielectric matrix at one q-point with its ground state (4 atoms, 16 k-points, 491 empty bands, 150 eV screening cutoff): 3 s on 4 vCPUs (AMD EPYC).", "Our DFT code, DD-RSH-CAM single point (4 atoms, 256 k-points): 18 s on 16 vCPUs (AMD EPYC).", "Our DFT code, DD-RSH-CAM's screened stand-in single point with band energies (4 atoms, 256 k-points, bands at 2 k-points): 28 s on 16 vCPUs (AMD EPYC).", "Our DFT code, r²SCAN single point (4 atoms, 196 k-points): 5 s on 4 vCPUs (AMD EPYC).", "Our DFT code, HSE06 single point with band energies (4 atoms, 256 k-points, bands at 2 k-points): 20 s on 16 vCPUs (AMD EPYC).", "Our DFT code, r²SCAN single point with band energies (4 atoms, 432 k-points, bands at 4 k-points): 5 s on 4 vCPUs (AMD EPYC).", "Our DFT code, r²SCAN DFPT Γ-point phonons, permittivity and Born charges with their ground state (4 atoms, 500 k-points, further k-points of its own for the field's response): 23 s on 16 vCPUs (AMD EPYC).", "pydefect, finite-size charge corrections, 20 runs: 2 to 3 s each on 4 vCPUs (AMD EPYC), summing to 44 s.", "Its runs, timed or not, include those on the perfect crystal, and the semilocal search for the defect's structures."]}}